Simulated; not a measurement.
{"material": "Ti2Sn3", "space_group": "Cmce (64)", "method": "Plane-wave PAW DFT in our DFT code, on a perfect, fully ordered crystal, which may really be disordered, or stable only at another pressure or temperature. The main method, r²SCAN, relaxed it at 0 K within its space group, and searched its primitive cell for a lower electronic or magnetic state. Its Fermi surface is in r²SCAN, PBEsol, LAK (the meta-GGA of Lebeda, Aschebrock and Kümmel), HSE06 and r²SCAN with spin–orbit coupling, all from that structure and any moments, with no further search. Spin–orbit coupling is left out unless it's named. The interpolated bands were cut into sheets at a row of energies, for a thermal mean at 295 K, and Chambers's formula was summed over the electrons' semiclassical orbits on them, without magnetic breakdown. Except in any section on phonons, the scattering isn't calculated. Every state is assumed to have either the same mean free path λ or the same relaxation time, whose size then cancels from the weak-field Hall coefficient. In r²SCAN with spin–orbit coupling the sheets are the program's coarser ones, since the run with the usual ones failed. The Hall tensors for assumed scattering in r²SCAN with spin–orbit coupling, at 295 K, and any bands' parts of them, come instead from further runs, in which our own code summed the weak-field limit of Chambers's formula over the sheets' triangles, with no orbits. Those sheets were cut at the usual accuracy, though in r²SCAN with spin–orbit coupling without the program's optional refinement.", "definitions": "The Hall tensor R is that of E = (R B) × J, and is negative for electrons. Its mean is a third of its trace. The Hall density is 1/|eR|, from that mean, and counts the carriers only for a single round pocket. ρλ is the resistivity times an equal path, and its mean is that of the mean conductivity. The Hall mobility is the size of the mean R over the mean resistivity, so in an anisotropic metal it mixes directions. It's left out where the anisotropy is extreme, or puts it above the mobility for every choice of axes. The ballistic conductance is per area of the named plane. x lies along a, y in the plane of a and b, and z at right angles to both.", "tests": "Our tests, as shares of a Hall tensor's largest component (or of 0.5e-10 m³/C, if that is more), for assumed scattering: in the main method, finer meshes and sheets moved about 4,000 metals' tensors at 0 K by a median 0.3%, about one in 100 by over 10%, and the worst by 56%. Our own sum over the triangles stands in for the orbits where the usual sheets failed, where ρλ differs over tenfold between directions, or where the tensors at 0 and 295 K lie very far apart. In PBEsol, VASP with BoltzTraP2 repeated 131 cells of up to 8 atoms within a median 2.5% for equal paths and 5% for equal times, though a tenth were over about 20% off, and the worst 73%. The finer settings moved the mean transverse magnetoresistance at 100 T nm by a median 0.3% of itself and up to 20%, where it's over 0.001%. HSE06's k-mesh is twice as coarse as the others', and neither it nor the phonons' meshes were tested.", "lab_check": "Our Hall coefficients missed their lab check, which was fixed beforehand for equal paths. In 15 nonmagnetic compounds at room temperature, two of them silicides and none an aluminide, the main method's differed from the measured ones by a median 59%, with one sign wrong, and 5 of 14 elements' signs were wrong too. For equal times the compounds' differed by 57%, with no sign wrong. With the phonons' own scattering they differed by 39%, with no sign wrong, in the 14 that gave a value. Most of the measurements are of films or were read off figures, and three doubtful ones were left out. Other studies of three of our worst misses, which we looked for only afterwards, differ from those used by up to tenfold and lie nearer to ours, so these figures may overstate our errors up to twofold.", "doubts": ["Some of these results are doubtful; see the notes after them."], "with_the_phonons'_scattering": "Its phonons weren't calculated, so its stability is unchecked too.", "Hall_coefficient_at_295_K_for_assumed_scattering_1e-10_m3_C": {"r²SCAN": {"equal_mean_free_paths": {"field along a": 10.3, "field along b": 4.96, "field along c": -3.68, "mean": 3.86}, "equal_relaxation_times": {"field along a": -2.36, "field along b": -3.82, "field along c": -13.4, "mean": -6.53}}, "PBEsol": {"equal_mean_free_paths": {"field along a": 10.0, "field along b": 3.62, "field along c": -3.79, "mean": 3.27}, "equal_relaxation_times": {"field along a": -2.73, "field along b": -5.02, "field along c": -12.7, "mean": -6.81}}, "LAK": {"equal_mean_free_paths": {"field along a": 10.5, "field along b": 6.47, "field along c": -4.75, "mean": 4.08}, "equal_relaxation_times": {"field along a": -2.57, "field along b": -2.25, "field along c": -14.3, "mean": -6.36}}, "HSE06": {"equal_mean_free_paths": {"field along a": 9.12, "field along b": 5.31, "field along c": -1.65, "mean": 4.26}, "equal_relaxation_times": {"field along a": -2.37, "field along b": -2.79, "field along c": -12.7, "mean": -5.94}}, "r²SCAN with spin–orbit coupling": {"equal_mean_free_paths": {"field along a": 10.6, "field along b": 4.14, "field along c": -4.43, "mean": 3.42}, "equal_relaxation_times": {"field along a": -1.89, "field along b": -4.65, "field along c": -14.4, "mean": -6.99}}}, "its_mean_for_equal_paths": {"sign": "All 5 methods with a value have it positive, though they share that assumption.", "range_across_methods_1e-10_m3_C": 0.99, "as_percent_of_their_mean_size": 26.0, "equal_times_give_the_opposite_sign_in": ["r²SCAN", "PBEsol", "LAK", "HSE06", "r²SCAN with spin–orbit coupling"]}, "by_band_in_r²SCAN_for_equal_paths": {"about": "The bands near the Fermi level, upwards in energy, but for those with next to no part. Two that a screw axis sticks together on a face of the zone count as one.", "bands": [{"percent_of_the_conductivity": 0.0, "part_of_the_mean_Hall_coefficient_1e-10_m3_C": 0.077}, {"percent_of_the_conductivity": 56.8, "part_of_the_mean_Hall_coefficient_1e-10_m3_C": 9.93}, {"percent_of_the_conductivity": 43.2, "part_of_the_mean_Hall_coefficient_1e-10_m3_C": -6.15}]}, "magnetoresistance": {"about": "The rise of the resistivity in a field, in % and to no finer than 0.001, for equal paths. It depends only on the field times the path. A mean is over fields and currents along x, y and z. These values have no lab check.", "transverse_mean": {"r²SCAN": {"100 T nm": 3.3, "1000 T nm": 83.0}, "PBEsol": {"100 T nm": 3.5, "1000 T nm": 86.0}, "LAK": {"100 T nm": 3.2, "1000 T nm": 83.0}, "HSE06": {"100 T nm": 3.0, "1000 T nm": 78.0}, "r²SCAN with spin–orbit coupling": {"100 T nm": 3.1, "1000 T nm": 82.0}}, "longitudinal_mean": {"r²SCAN": {"100 T nm": 1.8, "1000 T nm": 32.0}, "PBEsol": {"100 T nm": 2.0, "1000 T nm": 34.0}, "LAK": {"100 T nm": 1.8, "1000 T nm": 33.0}, "HSE06": {"100 T nm": 1.6, "1000 T nm": 29.0}, "r²SCAN with spin–orbit coupling": {"100 T nm": 1.6, "1000 T nm": 29.0}}, "in_r²SCAN_at_100_T_nm": {"field along x": {"current along x": 1.6, "current along y": 5.0, "current along z": 1.4}, "field along y": {"current along x": 4.0, "current along y": 2.9, "current along z": 3.0}, "field along z": {"current along x": 1.9, "current along y": 4.2, "current along z": 0.94}}}, "Fermi_surface": {"r²SCAN": {"rho_lambda_1e-16_ohm_m2": {"along a": 33.8, "along b": 56.9, "along c": 25.0, "mean": 34.4}, "mean_speed_1e5_m_s": 3.48, "ballistic_conductance_1e15_S_m2": {"(001)": 0.259, "(100)": 0.221, "(010)": 0.162, "(110)": 0.217, "(101)": 0.241, "(011)": 0.256, "(111)": 0.238}}, "PBEsol": {"rho_lambda_1e-16_ohm_m2": {"along a": 31.8, "along b": 56.8, "along c": 24.9, "mean": 33.6}, "mean_speed_1e5_m_s": 3.08, "ballistic_conductance_1e15_S_m2": {"(001)": 0.262, "(100)": 0.233, "(010)": 0.163, "(110)": 0.227, "(101)": 0.248, "(011)": 0.258, "(111)": 0.245}}, "LAK": {"rho_lambda_1e-16_ohm_m2": {"along a": 34.2, "along b": 55.2, "along c": 25.0, "mean": 34.3}, "mean_speed_1e5_m_s": 3.64, "ballistic_conductance_1e15_S_m2": {"(001)": 0.26, "(100)": 0.22, "(010)": 0.165, "(110)": 0.216, "(101)": 0.24, "(011)": 0.257, "(111)": 0.237}}, "HSE06": {"rho_lambda_1e-16_ohm_m2": {"along a": 36.9, "along b": 59.5, "along c": 25.3, "mean": 36.0}, "mean_speed_1e5_m_s": 4.41, "ballistic_conductance_1e15_S_m2": {"(001)": 0.253, "(100)": 0.206, "(010)": 0.156, "(110)": 0.202, "(101)": 0.23, "(011)": 0.25, "(111)": 0.227}}, "r²SCAN with spin–orbit coupling": {"rho_lambda_1e-16_ohm_m2": {"along a": 34.0, "along b": 60.3, "along c": 25.3, "mean": 35.1}, "mean_speed_1e5_m_s": 3.38, "ballistic_conductance_1e15_S_m2": {"(001)": 0.254, "(100)": 0.218, "(010)": 0.154, "(110)": 0.214, "(101)": 0.238, "(011)": 0.251, "(111)": 0.235}}}, "at_0_K": {"Hall_coefficient_1e-10_m3_C": {"r²SCAN": {"equal_mean_free_paths": {"field along a": 10.6, "field along b": 7.34, "field along c": 1.65, "mean": 6.52}, "equal_relaxation_times": {"field along a": -2.22, "field along b": -2.32, "field along c": -11.6, "mean": -5.38}}}, "largest_change_of_a_component_with_finer_meshes_and_sheets_in_r²SCAN": {"equal_mean_free_paths": {"1e-10_m3_C": 0.03, "percent_of_the_largest_component": 0.3}, "equal_relaxation_times": {"1e-10_m3_C": 0.042, "percent_of_the_largest_component": 0.4}}}, "copper_calculated_likewise": {"Hall_coefficient_at_295_K_1e-10_m3_C": {"with_the_phonons'_scattering": {"r²SCAN": -0.399, "PBEsol": -0.389, "RPBE": -0.477}, "equal_mean_free_paths": {"r²SCAN": -0.357, "PBEsol": -0.358, "LAK": -0.35, "HSE06": -0.375}, "equal_relaxation_times": {"r²SCAN": -0.452, "PBEsol": -0.453, "LAK": -0.444, "HSE06": -0.472}}, "transverse_magnetoresistance_at_100_T_nm_percent": {"r²SCAN": 0.027, "PBEsol": 0.027, "LAK": 0.027, "HSE06": 0.028}}, "structure_in_r²SCAN": {"conventional_cell": {"lengths_A": [5.966, 19.9941, 7.0237], "angles_deg": [90.0, 90.0, 90.0]}, "primitive_vectors_A": [[2.983, -9.997, 0.0], [2.983, 9.997, 0.0], [0.0, 0.0, 7.0237]], "fractional_sites": [["Ti", 0.0868, 0.4132, 0.25], ["Ti", 0.4132, 0.0868, 0.75], ["Ti", 0.9132, 0.5868, 0.75], ["Ti", 0.5868, 0.9132, 0.25], ["Ti", 0.9194, 0.0806, 0.5473], ["Ti", 0.5806, 0.4194, 0.0473], ["Ti", 0.4194, 0.5806, 0.9527], ["Ti", 0.0806, 0.9194, 0.4527], ["Sn", 0.2297, 0.2703, 0.25], ["Sn", 0.2703, 0.2297, 0.75], ["Sn", 0.7703, 0.7297, 0.75], ["Sn", 0.7297, 0.7703, 0.25], ["Sn", 0.8787, 0.1213, 0.9262], ["Sn", 0.6213, 0.3787, 0.4262], ["Sn", 0.3787, 0.6213, 0.5738], ["Sn", 0.1213, 0.8787, 0.0738], ["Sn", 0.7757, 0.2243, 0.5713], ["Sn", 0.7243, 0.2757, 0.0713], ["Sn", 0.2757, 0.7243, 0.9287], ["Sn", 0.2243, 0.7757, 0.4287]]}, "notes_on_the_results": {"doubts": ["In HSE06 the program warned of a possible lower state, with a gap or unpaired spins, though true metals can get that warning too. None was searched for.", "The mean Hall coefficient's sign depends on the scattering: r²SCAN's for equal paths is the opposite of that for equal times, and so may be wrong.", "In r²SCAN its bands' parts of the mean Hall coefficient for equal paths nearly cancel, so unequal scattering could change even its sign.", "In r²SCAN its ρλ differs 2.3-fold between directions, so a polycrystal's Hall coefficient can lie far from this mean."]}, "run_times": ["r²SCAN relaxation of the crystal, with a search for lower electronic states, in our DFT code (20 atoms): 402 s on 32 vCPUs (AMD EPYC).", "r²SCAN Fermi sheets at 295 K, with their orbits in a magnetic field, in our DFT code (20 atoms): 307 s on 16 vCPUs (AMD EPYC).", "r²SCAN Fermi sheets at 0 K, with their orbits in a magnetic field, in our DFT code, 2 runs (20 atoms): 63 to 288 s each on 16 vCPUs (AMD EPYC, Intel Xeon).", "PBEsol Fermi sheets at 295 K, with their orbits in a magnetic field, in our DFT code (20 atoms): 401 s on 16 vCPUs (Intel Xeon).", "LAK Fermi sheets at 295 K, with their orbits in a magnetic field, in our DFT code (20 atoms): 644 s on 16 vCPUs (AMD EPYC).", "HSE06 Fermi sheets at 295 K, with their orbits in a magnetic field, in our DFT code (20 atoms): 449 s on 16 vCPUs (AMD EPYC).", "r²SCAN with spin–orbit coupling Fermi sheets at 295 K, with their orbits in a magnetic field, in our DFT code, in which at least one calculation stopped for want of memory: 605 s on 16 vCPUs (AMD EPYC).", "r²SCAN with spin–orbit coupling Fermi sheets at 295 K, with their orbits in a magnetic field, in our DFT code (20 atoms): 220 s on 16 vCPUs (AMD EPYC).", "r²SCAN with spin–orbit coupling Fermi sheets at 295 K, for the sum over their triangles, in our DFT code (20 atoms): 270 s on 16 vCPUs (AMD EPYC)."]}